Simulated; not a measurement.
{"formula": "NaDySe2", "space_group": "R-3m", "property": "point defect", "of": {"defect": "Na on Dy's site"}, "method": {"name": "HSE06 supercell at one k-point, with the atoms held where r²SCAN+rVV10 left them after a search in PBEsol, and corrected for its size", "program": "VASP 6.6.1, with our DFT code for the band gap and the permittivities, and pydefect 0.10.1 for the correction", "known_error": "This sort of defect wasn't checked systematically, but donors' levels deeper than 0.1 eV were 0.3 eV from measured ones on average, and anion vacancies' 0.5 eV; it binds localised holes less deeply than our study in r²SCAN, by up to 2 eV in the widest gaps."}, "notes": ["Charges from 0 to −2 were calculated, in a supercell of 48 atoms whose images lie 11.0 Å apart. There, at one mean-value k-point, away from Γ, VASP relaxed nine defect structures with PBEsol, and then, with r²SCAN+rVV10, the best at each charge that the defect held. A relaxation stops, often at its first step in the second functional, once it is predicted to gain under 4 meV more in the first or 8 meV in the second, and that gain is counted. One that runs out of steps may have up to 50 meV left. The size correction (after Kumagai and Oba) uses a static permittivity of 8.8 to 15.2 by axis.", "This Na has no valence electron left to give once the defect's charge is −2, so at 0 the further holes are on the host's atoms. Only the nearest neighbours are listed, so longer bonds may be left out.", "The remaining notes are on the crystal's structure and ground state.", "Dy is calculated as trivalent, with its 4f electrons held in the core, so their moment and levels are left out. Its PAW file is pslibrary's, regenerated with an added f projector that was set by agreement with VASP.", "The gap in r²SCAN+rVV10 is usually too narrow, but the 4f levels that are left out, above all Pr's and Tb's, can really lie inside a wide gap, and make the real one narrower still."], "caution": "Some of these results are doubtful; see the notes after them.", "values": {"host_band_gap_eV": 2.62, "stable_charges": null, "transition_levels": [{"charges": "0/-2", "above_valence_band_eV": null, "below_conduction_band_eV": null}]}, "structure": {"cell": {"a": 4.103, "c": 20.584}, "sites": [["Na", "3a", 0, 0, 0], ["Dy", "3b", 0, 0, 0.5], ["Se", "6c", 0, 0, 0.2442]], "relaxed_in": "r²SCAN+rVV10", "starting_structure": "a calculated one from the Materials Project"}, "ground_state": {"method": "r²SCAN+rVV10", "program": "our DFT code", "energy_above_hull_meV_per_atom": 0, "magnetic_order_without_4f_moments": "none"}, "notes_on_the_results": {"notes": ["VASP then ran HSE06 on three of the defect's structures and on the perfect cell, with the atoms held. Those are the states that were stable in r²SCAN or might become so, and the hybrid hasn't tested any other charge. The valence-band top is the perfect cell's highest level, moved by r²SCAN's step from its k-point to the true top, and the gap of 2.6 eV is HSE06's by our DFT code. The 4f electrons of Dy are held in the core, so any band edge, level or trapping that they would bring is left out.", "A carrier that is widely spread in r²SCAN isn't shown to be localised in the hybrid. In so small a cell its exchange with itself and the size correction then make its level too deep, so that isn't settled. In our tests such acceptors came out 0.15 to 0.35 eV deeper than measured.", "As the Fermi level rises through the gap, the defect's charge seems to go from 0 to −2. (0/−2) isn't settled, and came out 0.43 eV above the valence-band top and 2.19 eV below the conduction-band bottom. It takes more than one electron at once, but there the charge −1 lies 0.09 eV higher, so near that a negative U isn't shown. No positive state was found to be stable in the gap.", "Counting from the valence-band top, the study from r²SCAN+rVV10's energies, in the same gap, has (0/−1) not settled; (−1/−2) at 0.62 eV. That study's energy at a charge of −1 isn't plain r²SCAN's, whose self-interaction tends to spread a carrier. The trapped hole's energy is taken from its orbital, as calculated in the same structure without that carrier.", "At a charge of −2, it has 6 Se at 2.98 Å, where Dy had 6 Se at 2.86 Å. At a charge of 0, it has 6 Se at 2.74 to 3.04 Å, where Dy had 6 Se at 2.86 Å, and lies 0.5 Å off the site, and 2 Se atoms have moved 0.8 Å towards the defect's site, and two Se have formed a bond of 2.49 Å.", "With self-interaction taken out, the study in r²SCAN traps a hole 0.62 eV from the valence-band top, at a charge of −1. Methods can differ by half an eV or more on such a carrier, even on one structure.", "No run was made at a positive charge, since the search stops where PBEsol shows no level of the defect's own for more holes, so such a state isn't ruled out.", "HSE06 often makes so wide a gap too narrow, by a few tenths of an eV or, in the widest, by over 2 eV, so levels may lie further from one edge or both than is given, and one just inside the true gap may be missed."]}, "run_times": {"this_property": ["Our DFT code, r²SCAN single point, 2 runs (4 atoms): 6 s (108 k-points) and 8 s (400 k-points) on 4 vCPUs (AMD EPYC).", "Our DFT code, r²SCAN single point with band energies, 3 runs (4 atoms): from 6 s (108 k-points, bands at 8 k-points) to 7 s (196 k-points, bands at 4 k-points) on 4 vCPUs (AMD EPYC), summing to 20 s.", "Our DFT code, HSE06 single point (4 atoms, 108 k-points): 13 s on 16 vCPUs (AMD EPYC).", "Our DFT code, r²SCAN DFPT Γ-point phonons, permittivity and Born charges with their ground state (4 atoms, 108 k-points, 864-point k-mesh for the field's response in a reduced basis, 1,176-point k-mesh for the sum of the electric susceptibility): 4.5 min on 4 vCPUs (AMD EPYC).", "pydefect, finite-size charge corrections, 15 runs: 2 to 4 s each on 4 vCPUs, summing to 42 s.", "Its runs, timed or not, include those on the perfect crystal, and the semilocal search for the defect's structures."]}}